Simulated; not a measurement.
{"formula": "Ba2Pd4ZnGa3", "space_group": "P-4m2", "property": "optical response and colour of a metal", "method": {"name": "r²SCAN", "program": "dft", "known_error": "In our tests on 21 metals, its reflectance near 633 nm missed the measured one by 4 percentage points in the median, but by 19 to 28 in copper, TiN and AuAl₂, and in an earlier test by 38 in VN."}, "notes": ["The spectrum is that of independent particles, without local fields or spin–orbit coupling. The free electrons' damping isn't calculated, but taken as 0.1 eV. The transitions between bands are smeared by 0.1 eV, and their lifetimes, which would smooth peaks and dips, are left out.", "A reflectance is a flat surface's at normal incidence, and the colour is that of its mirror reflection in daylight. They and ε are means over polarisations. The film is free-standing and has that mean ε, and the sunlight is AM1.5G. The sphere is far smaller than the wavelength, and a value for a range is a mean over photon energy.", "The lowest plasmon is taken as the first energy at which ε₁ rises through zero with an ε₂ under 2, or under 5 if that zero is sharp. The strongest peak of energy loss can lie far higher. Over 8 eV ε₁ often grazes zero, so the plasmon can be many eV wide, and another zero could have counted. Its energy hasn't been tested against measurement."], "structure": {"cell": {"a": 4.526, "c": 10.337}, "sites": [["Ba", "2g", 0, 0.5, 0.2485], ["Pd", "1a", 0, 0, 0], ["Pd", "1b", 0.5, 0.5, 0], ["Pd", "2g", 0, 0.5, 0.6254], ["Zn", "1c", 0.5, 0.5, 0.5], ["Ga", "1d", 0, 0, 0.5], ["Ga", "2g", 0, 0.5, 0.8836]], "relaxed_in": "r²SCAN", "starting_structure": "a calculated one from the Alexandria database"}, "values": {"unscreened_plasma_energy_of_free_electrons_eV": 4.68, "least_unscreened_plasma_energy_over_polarisations_eV": 3.54, "polarisation_of_plasmon_and_onset": "across c", "lowest_plasmon_eV": 11.27, "interband_onset_eV": null, "reflectance_percent": {"450 nm": 47, "550 nm": 63, "633 nm": 63, "650 nm": 65}, "permittivity_at_633_nm": {"ε1": -8.2, "ε2": 11}, "interband_ε2": {"0.5 eV": 66, "0.75 eV": 41, "1 eV": 35, "1.25 eV": 24, "1.5 eV": 21, "2 eV": 11, "3 eV": 6.6, "5 eV": 4.7}, "plasmonic_quality_−ε1/ε2_at_633_nm": 0.72, "colour_CIELAB": {"L*": 83, "a*": -4, "b*": 13, "C*": 13}, "sunlight_absorbed_by_an_opaque_piece_percent": 34, "daylight_through_a_10_nm_film_percent": 37, "width_of_hyperbolic_range_eV": 0.0, "absorption_of_a_small_sphere_in_water_um2_per_um3": {"400 to 700 nm": 30, "700 to 1350 nm": 5.1}, "mean_interband_ε2_from_800_to_2500_nm": 34}, "ground_state": {"method": "r²SCAN", "program": "dft", "energy_above_hull_meV_per_atom": 29, "magnetic_order": "none"}, "notes_on_the_results": {"notes": ["The free electrons' plasma energy is 4.68 eV (5.2 across c and 3.5 along c). The plasmon is given for light polarised across c, where the crystal conducts best. That polarisation's ε₁ first rises through zero at 5.61 eV, but with an ε₂ of 3.5 that is too damped to count as a plasmon. With such a loss a zero counts only if its width is under a fifth of its energy, and this one's width is 5.15 eV. The lowest zero that is sharp, or has little loss, is the plasmon at 11.27 eV.", "For light polarised across c, the ε₂ of the transitions between bands is already over 1 at 0.3 eV, the lowest energy that is looked at, so no onset is given. A clear window, in which it stays under 1 just above the plasmon, is looked for only where the plasmon lies under 5 eV.", "At 633 nm, by axis, ε is −6.5 + 13i across c and −12 + 9.3i along c. Depending on the polarisation, it reflects 59% across c and 72% along c, a contrast of 13 points.", "The absorption of a small sphere of it in water has no strong, clear peak between 0.5 and 5 eV, but rises to 79 μm² per μm³ by 5 eV. The sphere's plasmon needs ε₁ near −3.5 and a small ε₂.", "From 2.98 eV to 4.03 eV, ε₁ is negative for one polarisation and positive for another, and that is the widest of several such stretches. But to count as hyperbolic it has to be larger in size than ε₂ in both, and no such range is 0.05 eV wide. Within that stretch it comes nearest at 3.76 eV, where ε is −1.7 + 6.0i across c and 0.81 + 6.5i along c."]}, "run_times": {"this_property": ["r²SCAN single point with independent-particle optics (10 atoms, 294 k-points, 147-point k-mesh for the optics, 166 bands, k·p interpolation between the k-points): 1.8 min on 4 vCPUs (AMD EPYC)."]}}